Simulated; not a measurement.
{"formula": "NaSc(BH4)4", "space_group": "Cmcm", "property": "elastic stiffness", "method": {"name": "r²SCAN, from the stresses under small strains with the atoms relaxed, at 0 K", "program": "dft", "known_error": "In our tests of r²SCAN on semiconductors and insulators without moments, the bulk modulus was typically 6% from the measured one (167 crystals), and the shear modulus 4%, mostly too high (57)."}, "notes": ["The remaining notes are on the crystal's structure and ground state.", "The gap in r²SCAN is typically 20 to 30% too narrow, by our tests."], "caution": "Some of these results are doubtful; see the notes after them.", "structure": {"cell": {"a": 8.065, "b": 11.863, "c": 8.91}, "sites": [["Na", "4a", 0, 0, 0], ["Sc", "4c", 0, 0.35, 0.25], ["B", "8f", 0, 0.2386, 0.0387], ["B", "8g", 0.2347, 0.4632, 0.25], ["H", "8f", 0, 0.1835, 0.5737], ["H", "8f", 0, 0.3395, 0.0078], ["H", "8g", 0.1411, 0.019, 0.25], ["H", "8g", 0.2345, 0.8618, 0.25], ["H", "16h", 0.1226, 0.2217, 0.1182], ["H", "16h", 0.1486, 0.4826, 0.1394]], "relaxed_in": "r²SCAN", "starting_structure": "a calculated one from the Materials Project"}, "values": {"bulk_modulus_GPa": null, "shear_modulus_GPa": null, "young_modulus_GPa": null, "poisson_ratio": null, "elastically_stable": null, "elastic_constants_GPa": null, "density_g_per_cm3": 0.99}, "ground_state": {"method": "r²SCAN", "program": "dft", "energy_above_hull_meV_per_atom": 0, "magnetic_order": "none"}, "notes_on_the_results": {"notes": ["A strain of about 1% moves atoms by up to 0.40 Å, too far for the stresses to be taken as linear in it, so there are no reliable elastic constants. The crystal is very soft along that motion, or unstable. Atoms of the site H4, counting that element's sites in the structure's order, move furthest, one of them roughly along c, under the strain ε₂ = −1%, ε₅ = +1.5% (x along a and y in the plane of a and b).", "A linear fit to the stresses all the same gives, in GPa, C₁₁ = 22.0, C₁₂ = 4.6, C₁₃ = 6.0, C₂₂ = 18.3, C₂₃ = 2.1, C₃₃ = 14.0, C₄₄ = 4.4, C₅₅ = 0.9, C₆₆ = −2.6 (atoms relaxed under strains of about 1%, x along a and y in the plane of a and b). By those the crystal would be mechanically unstable. These numbers may be far off, and don't count as results."]}, "run_times": {"this_property": ["r²SCAN relaxation in a fixed cell for the elastic constants, 6 runs (44 atoms, 48 k-points): from 19 s (4 steps) to 32 s (7 steps) on 16 vCPUs (AMD EPYC), summing to 2.5 min."]}}